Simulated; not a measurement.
{"material": "amorphous Hf₅₅Si₂₆Al₁₉ oxide", "nominal_atomic_percent": {"Al": 6.54, "Hf": 18.93, "O": 65.58, "Si": 8.95}, "how_its_cells_were_made": "The learned potential PET-MAD-S 1.6 cooled 6 melts of about 101 atoms (starting temperature 3900 to 4400 K) at 86 to 98 K/ps, with its pressure corrected to DFT's, to 45% of their starting temperature, and then to 300 K in a few ps. VASP, in r²SCAN+rVV10 without spin, then relaxed each glass's atoms and volume at 0 K. Springs kept the hot anions from pairing. So fast a quench leaves more disorder than a real glass has, and the composition may really crystallise or unmix.", "cell": "Number 2 of 6. One cell's values scatter about the glass's.", "atoms_in_the_cell": {"Al": 6, "Hf": 19, "O": 65, "Si": 9}, "structure": {"method": "A learned potential's quench, last relaxed in r²SCAN+rVV10 by our DFT code.", "cubic_cell_side_angstrom": 10.593, "positions_angstrom": {"Al": [[7.48, 5.66, 9.58], [8.26, 0.97, 9.76], [3.07, 10.36, 10.59], [1.43, 5.36, 3.07], [7.55, 2.09, 7.28], [1.8, 7.95, 3.54]], "Hf": [[4.93, 7.78, 6.27], [2.26, 2.35, 3.32], [0.15, 9.67, 9.89], [10.42, 6.57, 8.79], [10.05, 8.81, 6.05], [7.72, 8.83, 8.39], [2.32, 7.54, 0.21], [5.65, 5.59, 3.35], [10.52, 10.45, 2.76], [5.56, 1.97, 3.93], [8.92, 7.38, 3.19], [8.11, 5.73, 6.33], [5.07, 0.18, 7.94], [7.45, 9.79, 1.59], [9.1, 4.1, 3.27], [2.75, 10.49, 5.36], [0.31, 3.39, 6.1], [2.67, 4.29, 8.67], [4.84, 8.86, 2.8]], "O": [[9.0, 3.26, 1.4], [0.38, 3.34, 10.17], [0.16, 8.51, 3.81], [7.32, 0.46, 8.27], [0.9, 9.8, 1.21], [4.0, 2.28, 2.15], [5.83, 9.05, 0.68], [3.07, 0.61, 7.42], [1.97, 6.89, 2.14], [2.14, 9.16, 9.6], [1.74, 5.96, 9.28], [9.6, 2.3, 4.15], [4.5, 0.21, 9.71], [2.56, 4.27, 2.2], [6.32, 4.45, 9.3], [5.08, 7.02, 1.86], [10.24, 5.68, 2.78], [4.33, 4.45, 7.62], [6.9, 7.02, 10.4], [3.18, 7.05, 6.74], [7.17, 1.33, 0.52], [5.74, 8.72, 8.03], [1.24, 1.54, 5.98], [5.71, 2.21, 7.75], [8.14, 9.23, 6.6], [1.36, 9.36, 6.09], [1.6, 0.48, 3.7], [4.64, 9.79, 5.98], [0.45, 6.9, 6.79], [7.14, 2.8, 2.9], [3.7, 1.65, 4.66], [4.9, 7.3, 4.28], [9.9, 8.51, 8.27], [3.1, 9.03, 3.91], [5.21, 4.58, 1.66], [8.95, 7.24, 5.18], [0.76, 1.97, 1.93], [1.56, 2.75, 8.04], [7.17, 1.48, 5.37], [2.0, 1.18, 10.38], [8.21, 6.61, 8.17], [9.23, 1.95, 6.61], [3.47, 3.71, 10.37], [1.83, 6.44, 4.55], [9.48, 10.45, 4.8], [0.43, 0.3, 8.25], [9.95, 1.0, 10.52], [10.06, 4.46, 7.89], [9.11, 5.15, 10.03], [8.52, 2.61, 9.01], [5.23, 3.94, 4.32], [9.22, 8.88, 1.9], [3.4, 9.12, 1.27], [7.15, 3.93, 6.94], [1.12, 3.84, 4.17], [0.22, 7.59, 10.44], [6.32, 6.36, 6.14], [9.36, 4.52, 5.3], [7.08, 8.33, 2.99], [8.65, 0.73, 2.38], [4.16, 7.08, 10.05], [7.67, 5.59, 3.33], [8.42, 9.74, 10.14], [1.83, 4.76, 6.61], [5.82, 0.09, 2.93]], "Si": [[7.97, 2.08, 1.72], [0.68, 1.91, 0.32], [1.56, 1.19, 7.58], [1.86, 6.32, 6.19], [5.78, 3.85, 7.91], [8.82, 1.29, 5.15], [5.44, 7.49, 0.33], [9.64, 3.76, 9.33], [3.9, 3.74, 1.34]]}}, "density": {"method": "The volume that VASP's r²SCAN+rVV10 gave after the learned potential's quench.", "known_error": "It was 4% from the measured density (root mean square) in 45 oxide glasses and dense films.", "g_per_cm3": 6.77}, "thermal_conductivity": {"method": "Calculated by the harmonic theory of Allen and Feldman, in r²SCAN+rVV10 without spin, by our plane-wave PAW DFT code. That relaxed the cell's atoms again at its volume, to 0.003 eV/Å, and found its force constants by perturbation theory, at 500 eV and Γ. They were interpolated to 4×4×4 wavevectors, with the long-ranged forces of the Born charges. A mode's diffusivity sums its couplings to the others by the heat flux, and we gave that sum's delta function a Gaussian's standard deviation of 1.3 meV, which is four spacings of the lower half of the modes. The modes have Bose–Einstein statistics, and the structure is frozen at every temperature. Anharmonicity, the long free paths of sound waves, any electrons' heat and a film's interfaces are left out.", "known_error": "It usually reads low, and it failed its check on films. For about 55 bulk oxide glasses at room temperature, it gave a median 0.8 of the measured value, and 0.65 to 1.1 for eight in ten. About a quarter of those were measured as diffusivities, which we multiplied by our own heat capacities. For 19 oxide and nitride films the median was 0.8 too, but that range was 0.5 to 1.6, and it predicted the changes between one laboratory's films no better than assuming none. In–Zn and In–Ga–Zn oxides read 0.45 to 0.75, and no oxide of Hf or Zr could be checked. Other temperatures are nearly unchecked, and the cold values can be much lower still, as Si₃N₄'s was at 100 K.", "at_300_k_w_per_m_k": 0.741, "along_x_y_and_z_at_300_k_w_per_m_k": [0.729, 0.816, 0.678], "by_temperature_w_per_m_k": {"100 K": 0.352, "150 K": 0.493, "200 K": 0.601, "250 K": 0.681, "300 K": 0.741, "400 K": 0.819, "500 K": 0.864, "600 K": 0.892}}, "dielectric_response": {"method": "Perturbation theory in r²SCAN+rVV10 by our DFT code, on a shifted 2×2×2 mesh, with the ions' part from the harmonic modes at Γ. One soft mode can dominate that part in a cell.", "known_error": "These weren't themselves checked against measurements. In 356 oxide cells both constants were a median 2% above those of a method in VASP, whose static constant erred by about 25% against measured oxides. That one was 1.6 to 1.8 times too high for five of nine films with much La or Zr, and only 0.4 to 0.6 of the four highest measured constants, those of Nb₂O₅, SrTa₂O₆, LaLuO₃ and a bismuth borate.", "electronic_dielectric_constant": 3.59, "static_dielectric_constant": 13.0, "mean_born_charges_e": {"Al": 2.96, "Hf": 4.78, "O": -2.15, "Si": 3.44}}, "run_times": ["r²SCAN+rVV10 relaxation, perturbation theory with a field and Allen–Feldman sums in our DFT code (99 atoms): 602 s on 16 vCPUs (AMD EPYC)."]}